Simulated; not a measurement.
{"formula": "CeAu2ZnGe", "space_group": "I4mm", "property": "relaxed structure and formation energy", "method": {"name": "r²SCAN", "program": "our DFT code", "known_error": "On alloys and other crystals with few anions or none in our tests, it missed measured formation enthalpies by 0.05 eV per atom and volumes by 1.5% on average. Its competing phases and elements may have used any of our builds. Put on one zero, their energies agreed within 0.13 meV per atom in nine of ten, but about one magnetic run in fifty ended in another state."}, "notes": ["A learned potential took the relaxation's first steps, and DFT finished it. No distortion of lower symmetry was looked for, except any that an order of spins or orbitals brings, so the crystal may be unstable against one.", "The values with spin–orbit coupling rest on a further run, with no atom moved and the spins started along c. All the others leave it out. In our tests on six compounds, our DFT code and VASP differed by 0.01 eV per atom on average in the coupling's effect on the formation energy.", "The hull is built from a list of measured and predicted phases of these elements, in the same method. Most of those were relaxed by a learned potential and then loosely by DFT, which in a few left the potential's cell as it was.", "In our tests the cohesive energies of 22 transition metals missed by 0.4 eV per atom on average, and a compound carries its elements' errors in proportion.", "The states at the Fermi level are averaged over about 0.1 eV.", "The formation energy is relative to fcc Ce, fcc Au, hcp Zn and diamond Ge.", "Our list of phases has no other structure of this formula, so none was compared.", "r²SCAN leaves the 4f electron of trivalent Ce at the Fermi level, which can make an insulator a metal. A partly filled 4f shell has several states in r²SCAN, and a calculation can end in one that is up to 0.1 eV per atom above the lowest.", "r²SCAN can give a metal moments that are too large, or that the real one lacks, and can choose the wrong order.", "The moment on Ce is the spin alone, without the orbital moment, which opposes the spin and is usually larger."], "values": {"formation_energy_eV_per_atom": -0.592, "energy_above_hull_meV_per_atom": 45, "cohesive_energy_eV_per_atom": 3.83, "band_gap_eV": 0.0, "states_at_fermi_level_per_eV_per_atom": 0.41, "unenhanced_sommerfeld_coefficient_mJ_per_K2_per_mol_of_atoms": 0.96, "density_g_per_cm3": 11.0, "volume_Å3_per_atom": 20.29, "magnetic_order": "antiferromagnetic", "kind_of_order_is_decided_in_this_method": true, "net_moment_μB_per_formula_unit": 0.0, "formation_energy_with_spin_orbit_eV_per_atom": -0.603, "band_gap_with_spin_orbit_eV": 0.0, "states_at_fermi_level_with_spin_orbit_per_eV_per_atom": 0.42, "dimensions_of_bonding": 3, "is_polar": true, "nearest_neighbours_Å": {"Zn–Ge": 2.41, "Au–Zn": 2.59, "Ce–Ge": 3.37}, "neighbours": {"Ce": "4 Ge at 3.37 Å, 8 Au at 3.39 Å and 4 Zn at 3.39 Å [1 more Ge at 3.93 Å]", "Au": "2 Zn at 2.59 Å, 2 Ge at 2.62 Å, 4 Au at 3.16 Å and 4 Ce at 3.39 Å [distorted cuboctahedron]", "Zn": "1 Ge at 2.41 Å, 4 Au at 2.59 Å and 4 Ce at 3.39 Å", "Ge": "1 Zn at 2.41 Å, 4 Au at 2.62 Å and 4 Ce at 3.37 Å [1 more Ce at 3.93 Å]"}, "lowest_mixture_of_other_formulas": [{"formula": "CeAuGe", "space_group": "P6_3mc", "share_of_atoms": 0.6, "formation_energy_eV_per_atom": -0.908, "structure_is_from": "the Materials Project"}, {"formula": "AuZn", "space_group": "P2_13", "share_of_atoms": 0.4, "formation_energy_eV_per_atom": -0.232, "structure_is_by_analogy": true}], "energy_above_that_mixture_meV_per_atom": 45}, "structure": {"cell": {"a": 4.463, "c": 10.189}, "sites": [["Ce", "2a", 0, 0, 0], ["Au", "4b", 0, 0.5, 0.2498], ["Zn", "2a", 0, 0, 0.3784], ["Ge", "2a", 0, 0, 0.6147]], "relaxed_in": "r²SCAN", "before_relaxation": {"source": "a calculated one from the Open Quantum Materials Database", "space_group": "I4mm", "cell": {"a": 4.501, "c": 10.36}, "sites": [["Ce", "2a", 0, 0, 0], ["Au", "4b", 0, 0.5, 0.2489], ["Zn", "2a", 0, 0, 0.3788], ["Ge", "2a", 0, 0, 0.6141]]}}, "notes_on_the_results": {"notes": ["The AuZn in the mixture lies 10 meV per atom below a measured form, which is in space group Pm-3m (COD 1510322)."]}, "run_times": {"relaxation_and_ground_state": ["The learned potential PET-MAD, first guess at the structure, which DFT may not use (5 atoms): 11 s on 4 vCPUs (AMD EPYC).", "Our DFT code, r²SCAN single point, 8 runs (spin-polarised): from 29 s (5 atoms, 128 k-points) to 4.7 min (10 atoms, 216 k-points, light settings) on 4 vCPUs (Intel Xeon), summing to 16 min.", "Our DFT code, r²SCAN single point, 2 runs (10 atoms, spin-polarised): 93 s (256 k-points, light settings) and 2.3 min (432 k-points) on 16 vCPUs (Intel Xeon).", "Our DFT code, r²SCAN relaxation (5 atoms, 400 k-points, spin-polarised, 7 steps): 4.1 min on 4 vCPUs (Intel Xeon).", "Our DFT code, r²SCAN single point (5 atoms, 400 k-points, light settings): 14 s on 4 vCPUs (Intel Xeon).", "Our DFT code, r²SCAN single point with band energies (10 atoms, 432 k-points, bands at 179 k-points, spin-polarised): 3.1 min on 16 vCPUs (Intel Xeon).", "Our DFT code, r²SCAN single point with density of states (10 atoms, 90 k-points, 720-point k-mesh for the density of states, spin-polarised): 94 s on 16 vCPUs (Intel Xeon).", "Our DFT code, r²SCAN+SOC single point with density of states (10 atoms, 90 k-points, 720-point k-mesh for the density of states): 65 s on 16 vCPUs (Intel Xeon).", "Together these used 3.9 vCPU-hours."]}}